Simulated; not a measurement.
{"formula": "Mn3PdN", "space_group": "Pm-3m", "property": "orbital make-up of the electronic states", "method": {"name": "r²SCAN, with Löwdin's projections of the states", "program": "our DFT code", "known_error": "In our tests on 61 crystals, our DFT code and VASP agreed within 0.05 eV on a centre and 1 point on a share nine times in ten, but another choice of orbitals often changes a share by 10 to 60% of itself, and typically moves a centre by 0.1 eV, or by 0.3 for an early metal's d and 0.7 for a metal's p."}, "notes": ["Our DFT code projects the states on free atoms' orbitals, made orthogonal by Löwdin's method, and our own script averages over energy, so counts and shares are approximate.", "A shell's centre is the mean energy of the middle 80% of its filled states, over all its element's atoms, and its marks are the means around their 10% and 90% points. Its count includes its share of the bonds, so a formally empty shell has one too.", "What a shell has below the lowest energy that is counted, as in the 2s bands of N, O and F, is left out, so its count can be short.", "Energies are from the Fermi level, and states are counted down to −12 eV. A shell may have gaps between its marks, so its centre is a mean and needn't be a level. Weight in a distant band can pull a mark far out, and the centre too.", "Densities of states are of both spins, and are converged to about 5%, except beside narrow peaks and in dips. Those at the Fermi level are averaged over about 0.1 eV, so beside a steep edge they take in its tail.", "The rest of the states lies in shells that aren't named, such as most elements' outer s, or in no orbital, as between the atoms. Most metals' empty p shells aren't projected on, so their neighbours' counts and shares take in part of that weight.", "The remaining notes are on the crystal's structure and ground state.", "r²SCAN can give a metal moments that are too large, or that the real one lacks, and can choose the wrong order.", "r²SCAN's large moments on Mn made several metals' volumes over 5% too large in our tests."], "caution": "The crystal's structure or ground state is in some doubt; see the notes after the results.", "values": {"filled_shells": {"Mn 3d": {"electrons_per_atom": 5.5, "centre_eV": -3.32, "lower_mark_eV": -5.7, "upper_mark_eV": -1.4}, "Pd 4d": {"electrons_per_atom": 9.4, "centre_eV": -3.24, "lower_mark_eV": -4.6, "upper_mark_eV": -1.9}, "N 2p": {"electrons_per_atom": 4.4, "centre_eV": -6.17, "lower_mark_eV": -7.7, "upper_mark_eV": -2.5}}, "states_at_the_fermi_level_per_eV_per_atom": 0.39, "mean_states_per_eV_per_atom_in_ranges_from_the_fermi_level": {"−1.5 to 0 eV": 0.39, "−0.3 to 0 eV": 0.5, "0 to 0.3 eV": 0.37, "0 to 1.5 eV": 0.68}, "shares_at_the_fermi_level_percent": {"Mn 3d": 66, "Pd 4d": 8, "N 2p": 3, "the rest": 23}, "states_at_the_fermi_level_per_eV_per_atom_of_its_element": {"Mn 3d": 0.43, "Pd 4d": 0.15, "N 2p": 0.058}}, "structure": {"cell": {"a": 3.979}, "sites": [["Mn", "3c", 0, 0.5, 0.5], ["Pd", "1a", 0, 0, 0], ["N", "1b", 0.5, 0.5, 0.5]], "relaxed_in": "r²SCAN", "starting_structure": "a measured one from the Crystallography Open Database"}, "ground_state": {"method": "r²SCAN", "program": "our DFT code", "energy_above_hull_meV_per_atom": 0, "magnetic_order": "antiferromagnetic"}, "notes_on_the_results": {"notes": ["Within 1.5 eV of the Fermi level the density of states, per eV and atom and averaged over about 0.1 eV, is highest (1.22) at +0.85 eV. Within 1.5 eV of the Fermi level it is lowest (0.24) at +0.45 eV.", "The remaining notes are on the crystal's structure and ground state.", "In its magnetic order, a distortion strains the crystal by up to 1.2% and shifts atoms by up to 0.05 Å, which is averaged out in the structure that is given."]}, "run_times": {"this_property": ["Our DFT code, r²SCAN single point with density of states (10 atoms, 405 k-points, 2,304-point k-mesh for the density of states, spin-polarised): 39 s on 16 vCPUs (Intel Xeon)."]}}